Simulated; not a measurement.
{"material": "amorphous SiO₂/largely crystalline HfO₂ with an oxide layer of 75% La and 25% Tl", "family": "dipole layers between amorphous silica and largely crystalline hafnia", "design": {"dopant": "Tl", "codopant": "La", "share": 75}, "added_cations_1e14_per_cm2": {"La": 5.44, "Tl": 1.81}, "method": "Learned potentials made this structure. NEP89 quenched the two films, and PET-MAD relaxed them, and then, with every mass set to 25 u, melted the middle of the stack at 5000 K, held it at 3200 K for 4.5 ps, cooled it to 1400 K in 9 ps and then to 100 K, and relaxed it. r²SCAN at 500 eV (PAW, Γ point, dipole correction) then relaxed it for up to 12 steps, towards 0.12 eV/Å. Atoms tagged 0 stayed where the potentials put them, and those tagged 2 moved as one body. The undoped stacks' and crystalline oxides' values were calculated beforehand in the DFT code, with the same PAW files. A threshold shift is the vacuum step of a blank, which is the same stack with a layer of HfO₂, less this stack's.", "check_against_measurements": "This method missed its check: for six elements, differences between mean shifts were 0.32 V off, where 0.25 was allowed and predicting no change gives 0.44. That supports a large change's direction, and not its size. The other quantities are unchecked. No measured shift was compared for Tl.", "limits": "There is no silicon channel, gate metal or fixed charge, and the layer was put at the interface by hand. The potentials have no explicit long-range electrostatics. PET-MAD's energies favour large dipoles more than r²SCAN's do, so it probably exaggerates differences between layers. The slab's free faces can set its gap. The melt's height is fixed by an assumed volume for each oxide, which the added thickness mostly repeats.", "note": "This is one small glass. Its step scatters from glass to glass by 0.6 to 1.2 V, depending on the layer, so only the mean of many is a prediction. A state's shares are as the DFT code divides it among the atoms, and another division would give other shares.", "zero_of_the_shifts": "The blank only adds HfO₂ to HfO₂, which should shift nothing, yet its vacuum step lies 0.26 ± 0.05 V from that of the stack with no layer, for an unknown cause. So the zero of these shifts is unsure by about that much, and those from the blank were mostly more negative than the measured ones.", "threshold_shift_of_all_cells_V": {"mean": -0.825, "standard_error": 0.069, "cells": 127, "mean_from_the_stack_with_no_layer": -0.556}, "r2SCAN": {"vacuum_step_hafnia_less_silica_eV": -0.734, "slab_gap_eV": 3.86, "highest_filled_state_shares": {"Si": 0.01, "O": 0.64, "Hf": 0.03, "Tl": 0.3, "La": 0.02}, "lowest_empty_state_shares": {"Si": 0.03, "O": 0.44, "Hf": 0.1, "Tl": 0.26, "La": 0.17}, "threshold_shift_V": -1.05, "largest_force_left_eV_per_angstrom": 0.115, "dopants": {"La": {"effective_coordination_number": 5.63, "oxygen_bond_angstrom": 2.435, "share_of_its_oxygens_on_Si": 0.22, "share_of_its_oxygens_on_Hf": 0.78}, "Tl": {"effective_coordination_number": 2.99, "oxygen_bond_angstrom": 2.64, "share_of_its_oxygens_on_Si": 0.17, "share_of_its_oxygens_on_Hf": 0.67}}, "Si_O_Si_bridges": 45, "oxygens_on_one_Si": 6, "O_O_bonds": 0}, "structure_from_the_learned_potentials": {"cell_angstrom": [10.5, 10.5, 30.0], "elements": "Si Si Si O O Si O Si O O O O O Si O Si O Si O O O Si O O Si O O O O O Si Si Si O Si Si O Si O O O O Si O Si O O O O O Si Si O O O Si Si O O O Si O O Si O O O O O O O O O O Hf O Hf Hf Hf O O Hf O O O O O O Hf Hf O Hf Hf O O Hf Hf O O Hf Hf Hf O O O Hf O Hf O Hf Hf O O O O O Hf O O Hf O O O O O O O O O O Hf O O O O O Hf O O Hf O O O Hf Tl O La La O La O O O O O La Tl La La O O O", "tags": "011111111000010101011101111100100011001111100111110000000001000010010111211122221121122112212122121221212111221211121122111121211211222121222221111111111111111111", "positions_angstrom": [[6.223, 4.49, 6.757], [6.412, 4.546, 9.76], [8.298, 2.662, 10.916], [2.562, 5.276, 14.611], [8.368, 7.856, 11.366], [1.458, 5.816, 10.833], [1.122, 4.851, 9.576], [9.752, 7.454, 12.056], [10.492, 6.121, 11.503], [4.187, 0.811, 6.106], [7.568, 8.087, 6.208], [6.368, 3.982, 8.285], [7.666, 4.291, 6.009], [5.002, 8.2, 13.716], [9.73, 7.758, 7.689], [4.549, 2.358, 13.65], [4.166, 2.169, 8.3], [7.606, 1.541, 13.675], [9.373, 4.705, 7.943], [8.484, 2.326, 12.488], [4.282, 9.374, 12.814], [3.697, 0.088, 11.899], [4.89, 8.663, 6.561], [3.454, 1.365, 12.877], [6.974, 8.562, 11.722], [5.063, 5.53, 9.851], [7.415, 5.833, 9.924], [2.401, 9.937, 11.173], [3.679, 10.112, 8.4], [10.27, 10.38, 7.417], [7.419, 0.053, 9.587], [9.988, 9.17, 8.43], [6.169, 7.696, 7.017], [6.127, 0.39, 8.582], [6.105, 6.819, 9.82], [3.462, 5.266, 13.274], [9.416, 6.224, 5.659], [9.2, 7.764, 6.154], [9.549, 3.48, 10.279], [2.452, 5.242, 11.983], [0.209, 9.134, 15.424], [0.321, 8.66, 11.696], [1.503, 8.748, 10.556], [8.571, 9.499, 9.108], [10.389, 3.931, 8.956], [5.745, 7.736, 11.063], [8.207, 1.409, 9.909], [6.848, 3.429, 10.814], [2.15, 7.26, 10.462], [2.58, 7.676, 16.418], [9.216, 4.729, 6.313], [3.746, 9.859, 6.78], [6.428, 7.874, 8.64], [5.076, 3.48, 6.151], [2.205, 9.547, 6.239], [0.645, 10.102, 6.083], [0.906, 2.618, 6.414], [0.977, 9.071, 9.051], [0.717, 1.18, 5.611], [4.381, 3.929, 13.137], [3.995, 2.358, 6.68], [5.842, 6.102, 6.718], [2.51, 2.918, 6.288], [4.596, 0.791, 9.063], [4.52, 0.754, 10.661], [0.59, 2.769, 8.034], [10.373, 3.712, 5.737], [6.606, 8.268, 13.276], [10.183, 8.895, 5.388], [4.632, 5.743, 16.564], [6.917, 10.015, 11.048], [4.264, 6.746, 13.358], [9.78, 4.708, 22.79], [9.719, 8.492, 18.792], [9.339, 5.276, 16.968], [1.69, 0.956, 16.767], [1.031, 0.574, 23.083], [6.28, 8.482, 24.18], [2.776, 3.235, 24.182], [6.28, 9.956, 22.79], [4.351, 5.885, 21.032], [9.911, 2.035, 20.541], [6.28, 1.983, 22.597], [5.522, 3.553, 19.742], [2.564, 3.661, 17.517], [4.528, 1.939, 24.555], [1.03, 1.944, 24.555], [4.338, 8.568, 20.497], [6.41, 1.876, 20.411], [9.78, 3.237, 24.182], [2.781, 9.958, 22.796], [9.615, 7.108, 20.349], [6.277, 3.234, 24.181], [8.143, 6.557, 16.155], [1.03, 7.192, 24.555], [9.783, 8.486, 24.184], [8.234, 9.884, 19.064], [2.78, 1.986, 22.596], [8.098, 0.028, 13.73], [4.53, 0.572, 23.081], [4.528, 5.82, 23.075], [8.279, 1.956, 17.112], [6.283, 7.232, 22.593], [7.925, 5.993, 20.978], [8.026, 1.939, 24.553], [2.708, 5.546, 16.758], [8.119, 8.506, 20.704], [2.968, 10.438, 20.175], [8.031, 7.189, 24.548], [1.029, 5.825, 23.079], [6.235, 7.728, 20.513], [1.026, 4.386, 24.608], [0.602, 5.93, 16.351], [1.733, 8.812, 19.944], [1.004, 0.724, 20.967], [4.528, 4.38, 24.603], [1.02, 2.437, 17.89], [9.211, 5.714, 18.879], [9.786, 1.988, 22.598], [2.781, 8.484, 24.182], [10.008, 3.194, 16.785], [8.114, 3.178, 20.393], [8.116, 0.654, 20.82], [6.47, 9.06, 18.86], [8.028, 4.381, 24.604], [5.151, 8.576, 15.253], [9.782, 9.958, 22.795], [6.159, 6.427, 19.023], [8.346, 10.376, 16.989], [6.279, 4.706, 22.79], [2.788, 7.2, 20.48], [0.685, 3.322, 19.748], [4.531, 7.187, 24.548], [2.779, 7.235, 22.595], [9.791, 7.238, 22.596], [3.516, 9.928, 18.242], [8.029, 5.82, 23.077], [0.973, 6.206, 20.934], [2.777, 4.708, 22.793], [8.03, 0.57, 23.082], [4.532, 9.629, 24.607], [8.028, 9.63, 24.607], [1.032, 9.634, 24.612], [7.232, 4.762, 19.394], [0.611, 0.985, 14.409], [6.034, 1.814, 13.266], [3.104, 3.945, 20.146], [4.164, 1.456, 17.282], [4.295, 2.258, 15.216], [8.313, 8.76, 15.238], [2.852, 6.142, 18.763], [7.649, 3.953, 17.562], [9.589, 7.34, 13.632], [6.777, 1.374, 18.464], [2.8, 1.736, 19.195], [1.176, 9.217, 17.551], [6.414, 4.934, 15.144], [4.856, 7.888, 17.439], [1.289, 7.422, 14.477], [4.707, 0.788, 20.923], [7.832, 2.177, 15.175], [9.752, 1.247, 18.642]]}, "structure_after_r2SCAN": {"cell_angstrom": [10.5, 10.5, 30.0], "elements": "Si Si Si O O Si O Si O O O O O Si O Si O Si O O O Si O O Si O O O O O Si Si Si O Si Si O Si O O O O Si O Si O O O O O Si Si O O O Si Si O O O Si O O Si O O O O O O O O O O Hf O Hf Hf Hf O O Hf O O O O O O Hf Hf O Hf Hf O O Hf Hf O O Hf Hf Hf O O O Hf O Hf O Hf Hf O O O O O Hf O O Hf O O O O O O O O O O Hf O O O O O Hf O O Hf O O O Hf Tl O La La O La O O O O O La Tl La La O O O", "tags": "011111111000010101011101111100100011001111100111110000000001000010010111211122221121122112212122121221212111221211121122111121211211222121222221111111111111111111", "positions_angstrom": [[6.223, 4.49, 6.757], [6.39, 4.561, 9.755], [8.268, 2.684, 10.919], [2.454, 5.448, 14.694], [8.288, 7.872, 11.365], [1.38, 5.856, 10.871], [1.094, 4.864, 9.611], [9.679, 7.514, 12.062], [10.402, 6.178, 11.492], [4.187, 0.811, 6.106], [7.568, 8.087, 6.208], [6.368, 3.982, 8.285], [7.666, 4.291, 6.009], [4.937, 8.298, 13.741], [9.73, 7.758, 7.689], [4.446, 2.454, 13.668], [4.166, 2.169, 8.3], [7.497, 1.697, 13.693], [9.373, 4.705, 7.943], [8.425, 2.426, 12.506], [4.241, 9.476, 12.833], [3.644, 0.168, 11.902], [4.89, 8.663, 6.561], [3.376, 1.466, 12.845], [6.903, 8.588, 11.726], [5.044, 5.543, 9.826], [7.393, 5.845, 9.936], [2.358, 9.979, 11.185], [3.679, 10.112, 8.4], [10.27, 10.38, 7.417], [7.417, 0.056, 9.594], [9.988, 9.17, 8.43], [6.169, 7.696, 7.017], [6.127, 0.39, 8.582], [6.083, 6.832, 9.829], [3.345, 5.385, 13.354], [9.416, 6.224, 5.659], [9.2, 7.764, 6.154], [9.529, 3.477, 10.263], [2.335, 5.315, 12.064], [0.083, 9.344, 15.425], [0.247, 8.713, 11.668], [1.466, 8.781, 10.576], [8.571, 9.499, 9.108], [10.389, 3.931, 8.956], [5.681, 7.761, 11.049], [8.203, 1.407, 9.939], [6.808, 3.428, 10.79], [2.094, 7.285, 10.49], [2.427, 7.925, 16.481], [9.216, 4.729, 6.313], [3.746, 9.859, 6.78], [6.428, 7.874, 8.64], [5.076, 3.48, 6.151], [2.205, 9.547, 6.239], [0.645, 10.102, 6.083], [0.906, 2.618, 6.414], [0.977, 9.071, 9.051], [0.717, 1.18, 5.611], [4.246, 4.037, 13.216], [3.995, 2.358, 6.68], [5.842, 6.102, 6.718], [2.51, 2.918, 6.288], [4.596, 0.791, 9.063], [4.487, 0.785, 10.655], [0.59, 2.769, 8.034], [10.373, 3.712, 5.737], [6.533, 8.324, 13.278], [10.183, 8.895, 5.388], [4.466, 5.978, 16.66], [6.874, 10.031, 11.038], [4.165, 6.863, 13.391], [9.585, 5.052, 22.845], [9.551, 8.794, 18.858], [9.187, 5.508, 17.021], [1.485, 1.228, 16.817], [0.836, 0.917, 23.138], [6.085, 8.826, 24.235], [2.581, 3.579, 24.237], [6.085, 10.3, 22.846], [4.173, 6.203, 21.085], [9.708, 2.341, 20.598], [6.084, 2.327, 22.652], [5.32, 3.826, 19.746], [2.419, 3.891, 17.575], [4.333, 2.283, 24.61], [0.834, 2.288, 24.61], [4.148, 8.871, 20.554], [6.231, 2.184, 20.464], [9.584, 3.581, 24.237], [2.586, 10.302, 22.852], [9.42, 7.41, 20.395], [6.081, 3.578, 24.237], [8.015, 6.766, 16.157], [0.835, 7.536, 24.611], [9.588, 8.83, 24.239], [8.042, 10.174, 19.121], [2.585, 2.33, 22.652], [7.959, 0.177, 13.741], [4.334, 0.916, 23.137], [4.332, 6.164, 23.13], [8.126, 2.197, 17.138], [6.088, 7.576, 22.648], [7.716, 6.308, 21.018], [7.83, 2.283, 24.608], [2.549, 5.784, 16.859], [7.926, 8.811, 20.752], [2.788, 10.725, 20.233], [7.835, 7.533, 24.604], [0.834, 6.169, 23.134], [6.045, 8.016, 20.562], [0.83, 4.73, 24.664], [0.459, 6.15, 16.408], [1.557, 9.111, 19.976], [0.794, 1.043, 21.031], [4.333, 4.724, 24.658], [0.84, 2.699, 17.956], [9.019, 6.015, 18.914], [9.59, 2.332, 22.654], [2.585, 8.828, 24.237], [9.841, 3.441, 16.816], [7.908, 3.498, 20.464], [7.926, 0.966, 20.878], [6.278, 9.348, 18.914], [7.833, 4.725, 24.66], [5.107, 8.704, 15.268], [9.587, 10.302, 22.85], [5.975, 6.72, 19.063], [8.194, 10.623, 17.023], [6.084, 5.05, 22.845], [2.595, 7.499, 20.536], [0.477, 3.624, 19.795], [4.336, 7.531, 24.604], [2.583, 7.579, 22.65], [9.595, 7.582, 22.651], [3.355, 10.239, 18.29], [7.833, 6.164, 23.133], [0.783, 6.521, 20.998], [2.581, 5.052, 22.849], [7.834, 0.914, 23.137], [4.337, 9.973, 24.662], [7.833, 9.974, 24.663], [0.837, 9.978, 24.667], [7.047, 5.056, 19.423], [0.517, 1.263, 14.44], [5.937, 1.964, 13.255], [2.902, 4.212, 20.256], [4.016, 1.792, 17.396], [4.187, 2.301, 15.229], [8.208, 8.97, 15.259], [2.651, 6.402, 18.838], [7.48, 4.212, 17.598], [9.508, 7.46, 13.64], [6.625, 1.637, 18.52], [2.56, 2.01, 19.269], [1.003, 9.499, 17.574], [6.242, 5.151, 15.242], [4.686, 8.164, 17.481], [1.179, 7.601, 14.536], [4.512, 1.127, 20.969], [7.722, 2.364, 15.176], [9.564, 1.533, 18.698]]}, "run_times": ["melt and quench of 2 cells with the learned potential PET-MAD, 64 runs (162 atoms): 4,202 to 8,250 s each on 4 vCPUs (AMD EPYC).", "r²SCAN relaxation, 127 runs (162 atoms): 141 to 1,299 s each on 16 vCPUs (AMD EPYC, Intel Xeon).", "HSE06 single point, 4 runs (162 atoms): 503 to 770 s each on 16 vCPUs (AMD EPYC, Intel Xeon)."]}